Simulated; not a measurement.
{"formula": "Cs2CaCu3F12", "space_group": "R-3m", "property": "magnetic ground state among collinear orders", "method": {"name": "r²SCAN", "program": "dft", "known_error": "On oxides and halides that come out as metals without a U in our tests, it told rightly whether a magnet has a net moment or is an antiferromagnet in 25 of 44, and gave moments to 32 of 38 that have no magnetic order. Its competing phases and elements may have used any of our builds. Put on one zero, their energies agreed within 0.13 meV per atom in nine of ten, but about one magnetic run in fifty ended in another state."}, "notes": ["The moments are spins alone, and a site's is that within a sphere whose radius is about 0.4 of its atom's shortest bond.", "A label such as F1 counts that element's sites, in the structure's order.", "The polarisation is averaged over about 0.1 eV.", "Without a U, r²SCAN can turn an insulating oxide or halide with moments into a metal.", "r²SCAN can give a metal moments that are too large, or that the real one lacks, and can choose the wrong order."], "caution": "Some of these results are doubtful; see the notes after them.", "structure": {"cell": {"a": 7.372, "c": 17.993}, "sites": [["Cs", "6c", 0, 0, 0.3849], ["Ca", "3a", 0, 0, 0], ["Cu", "9d", 0.5, 0, 0.5], ["F", "18h", 0.1273, 0.8727, 0.1734], ["F", "18h", 0.1527, 0.8473, 0.9372]], "relaxed_in": "r²SCAN", "starting_structure": "a calculated one from the Alexandria database"}, "values": {"magnetic_order": "ferrimagnetic", "kind_of_order_is_decided_in_this_method": false, "net_moment_μB_per_formula_unit": 1.52, "magnetisation_T": 0.063, "site_moments_μB": {"Cu": [1.05, -1.05], "F1": [0.14, 0.0], "F2": [0.1, -0.1]}, "spin_polarisation_at_fermi_level_percent": 52, "list_of_orders": [{"order": "the ground state's order (spins opposed in 2/3 of the Cu–Cu pairs at 3.68 Å and 2/3 at 6.38 Å)", "energy_meV_per_magnetic_atom": -25}, {"order": "spins opposed in 2/3 of the Cu–Cu pairs at 3.68 Å and half at 6.38 Å", "energy_meV_per_magnetic_atom": -25}, {"order": "spins opposed in 2/3 of the Cu–Cu pairs at 3.68 Å and 1/3 at 6.38 Å", "energy_meV_per_magnetic_atom": -12.7}, {"order": "spins opposed in 1/3 of the Cu–Cu pairs at 3.68 Å and half at 6.38 Å", "energy_meV_per_magnetic_atom": -1.7}, {"order": "parallel spins", "energy_meV_per_magnetic_atom": 0}]}, "ground_state": {"method": "r²SCAN", "program": "dft", "energy_above_hull_meV_per_atom": 0}, "notes_on_the_results": {"notes": ["By their coarse meshes of k-points, the list's energies can be several meV off.", "The magnetic order is undecided, since the lowest states are too close to rank with confidence. One of them has opposed spins and no net moment, and the values are for another. Spins are opposed in 2/3 of the Cu–Cu pairs at 3.69 Å. The pairs that F bridges at over 140° are Cu–F–Cu at 3.69 Å (145°), 2/3 opposed.", "This is the lowest state found from eight collinear starts. The list's distances and energies, per Cu, are from rougher runs with fewer k-points, on the structure relaxed from parallel spins. With the two compared states relaxed and with the full k-points, this state lies 28 meV per Cu below parallel spins. The list leaves out further states, from −12.8 up.", "By our own fit to the orders' energies, the Cu–Cu pairs at 3.68 Å favour opposed spins, yet this order has 1/3 of them parallel. So a non-collinear order, which this search leaves out, is likely to be lower on the undistorted crystal, although this order's distortion can make up for that.", "In its magnetic order, a distortion strains the crystal by up to 1.0% and shifts atoms by up to 0.03 Å, which is averaged out in the structure that is given. Before that averaging, 2/3 of Cu has 6 F (2 at 1.88, 2 at 1.91 and 2 at 1.95 Å) and 1/3 has 6 F (2 at 1.87 and 4 at 1.93 Å).", "The ground state's Fermi level lies about 0.5 eV above a gap of about 0.5 eV, with 1 electron between them for every 18 atoms. It isn't a half-metal: the majority spin has a gap of 0.93 eV, but the Fermi level lies 0.07 eV above it."]}}